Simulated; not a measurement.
{"material": "amorphous Ti₀.₉Y₀.₁O₁.₁₉N₀.₅₁ on SiGe₃", "family": "amorphous insulators on silicon, germanium and other cubic channels", "design": {"channel": "SiGe3", "host": "Ti", "guest": "Y", "share": 0.1, "nitrogen": 0.3}, "what": "one cell of amorphous Ti₀.₉Y₀.₁O₁.₁₉N₀.₅₁", "formula": "Ti36Y4N20O48", "method": "Quenched from the melt with the learned potential PET-MAD, which also gave the vibrations, and relaxed with its cell in r²SCAN (our DFT code). The gap with vibrations is from one snapshot, so its difference from the gap at rest is noisy. A gap is at Γ. It passes over one filled level for every 20 anions, and up to as many empty ones that are spread over fewer than ten atoms. The number of empty levels that are passed over is 0 in r²SCAN, 0 in HSE06, and in dielectric-dependent PBE0 0 at rest and 1 in the snapshot. So those four gaps may not all end on the same level. With no empty level passed over in each, and the same filled ones, the gaps would be 2.48, 3.41, 3.51 and 3.31 eV. Our DFT code is version 0.2.0, and VASP is version 6.6.1, in our patched build r10. PET-MAD gives forces in two ways, as the gradient of its energy and by a quicker direct prediction, which needn't agree with it. This cell was quenched with the gradient, and the glasses in the method's own check against measurements with the direct forces. The optical permittivity is from r²SCAN in VASP.", "check_against_measurements": {"summary": "This method failed its check, against internal photoemission from one group on 12 channels and photoemission from seven groups on silicon. Between channels, a change in the insulator's conduction edge over the channel's valence edge was 0.68 eV off (root mean square), where 0.5 was allowed and predicting no change gives 0.70. A change of insulator was 0.69 eV off for electrons, against 0.64, and 0.87 for holes, against 0.92. Without silica, both were about twice as far off as predicting no change. Against internal photoemission, the conduction edges of insulators other than silica lay 0.5 eV too low on silicon, on average, and 0.5 eV too high on germanium. Barriers for holes were 0.7 eV too high on average, and Al₂O₃'s and HfO₂'s on silicon 0.9 to 2.3 eV too high. Nine of the alloy channels weren't compared, SiGe among them. The channel's gap, which the barrier for electrons subtracts, is unchecked, as are the density, the permittivity and the bonds.", "properties": {}}, "caveats": ["By our own rule, a cell is partly crystallised if its cations' strongest Bragg peak is over half a perfect crystal's. Glassy ones have 0.15 to 0.4 of it, and some lie between.", "The hybrid's gaps of these glasses can miss those of real films by about 2 eV either way. Silica's is 9.9 eV against a measured 8.9 (Afanas'ev and Stesmans, 2000)."], "quench_ps": 14.1, "partly_crystallised": false, "density_g_cm3": 3.726, "optical_permittivity_zz": 5.925, "gap_ev": {"r2scan": 2.476, "hse06": 3.41, "dielectric_dependent_pbe0": 3.513, "dielectric_dependent_pbe0_with_vibrations": 3.393}, "cations": {"Ti": {"anions_around": 5.25, "median_bond_angstrom": 1.941}, "Y": {"anions_around": 7.0, "median_bond_angstrom": 2.343}}, "largest_force_left_ev_angstrom": 0.042, "structure_from_learned_potential": {"lattice_angstrom": [[11.176, 0.0, 0.0], [0.0, 11.176, 0.0], [0.0, 0.0, 11.176]], "sites_fractional": [["N", 0.5432, 0.4252, 0.0633], ["O", 0.4206, 0.9587, 0.3078], ["O", 0.7469, 0.6216, 0.4492], ["O", 0.145, 0.6571, 0.7786], ["N", 0.5682, 0.906, 0.8997], ["O", 0.0051, 0.8673, 0.2876], ["Ti", 0.5607, 0.3809, 0.694], ["Ti", 0.9685, 0.7989, 0.9132], ["Ti", 0.3963, 0.3037, 0.4763], ["O", 0.75, 0.9942, 0.2535], ["Ti", 0.727, 0.4123, 0.1535], ["O", 0.8736, 0.2072, 0.7166], ["N", 0.6514, 0.2953, 0.8126], ["Ti", 0.9305, 0.335, 0.3805], ["Ti", 0.1219, 0.1476, 0.4721], ["O", 0.6771, 0.5142, 0.6568], ["Ti", 0.5725, 0.2823, 0.9698], ["Y", 0.3386, 0.1238, 0.9695], ["N", 0.9458, 0.9189, 0.0507], ["O", 0.0504, 0.0495, 0.8477], ["Ti", 0.8247, 0.518, 0.5397], ["Ti", 0.2819, 0.0141, 0.2374], ["Ti", 0.5909, 0.6329, 0.3861], ["O", 0.6974, 0.1228, 0.5215], ["N", 0.4509, 0.5022, 0.7527], ["N", 0.2297, 0.1911, 0.791], ["Ti", 0.0953, 0.8699, 0.1237], ["O", 0.3089, 0.7756, 0.4411], ["O", 0.1299, 0.3166, 0.1945], ["N", 0.7986, 0.3537, 0.4799], ["Ti", 0.5657, 0.6378, 0.6796], ["N", 0.9745, 0.2955, 0.9118], ["O", 0.9744, 0.4868, 0.4565], ["O", 0.4918, 0.6102, 0.5153], ["Ti", 0.5154, 0.7671, 0.9732], ["N", 0.3905, 0.6521, 0.9324], ["Ti", 0.0515, 0.2257, 0.7623], ["N", 0.1285, 0.8499, 0.5631], ["O", 0.6279, 0.5123, 0.2696], ["Ti", 0.1274, 0.4436, 0.5409], ["N", 0.1085, 0.3753, 0.696], ["O", 0.1051, 0.7616, 0.0095], ["O", 0.7986, 0.8338, 0.9043], ["Ti", 0.7477, 0.6653, 0.9605], ["Ti", 0.8348, 0.0755, 0.6041], ["Ti", 0.1768, 0.469, 0.1832], ["Ti", 0.4124, 0.7904, 0.2665], ["N", 0.8828, 0.3765, 0.2228], ["O", 0.1942, 0.5492, 0.3246], ["O", 0.2774, 0.1753, 0.5202], ["Ti", 0.0921, 0.9655, 0.6996], ["N", 0.1732, 0.0199, 0.3663], ["Ti", 0.2948, 0.3426, 0.7615], ["Ti", 0.6734, 0.8538, 0.7848], ["O", 0.162, 0.6149, 0.5441], ["O", 0.3401, 0.1514, 0.175], ["O", 0.8053, 0.0915, 0.9395], ["O", 0.2458, 0.4715, 0.8698], ["O", 0.931, 0.603, 0.6504], ["O", 0.9792, 0.156, 0.1239], ["O", 0.945, 0.1527, 0.3787], ["O", 0.7678, 0.5334, 0.0551], ["Ti", 0.3142, 0.5902, 0.4389], ["Ti", 0.8043, 0.2453, 0.869], ["O", 0.3808, 0.7343, 0.6854], ["O", 0.6169, 0.7913, 0.6359], ["O", 0.5719, 0.7925, 0.3477], ["O", 0.3209, 0.4868, 0.1083], ["O", 0.4375, 0.8242, 0.1139], ["Y", 0.047, 0.4985, 0.8693], ["O", 0.0618, 0.4865, 0.0671], ["Ti", 0.4672, 0.4762, 0.2148], ["Ti", 0.317, 0.8519, 0.596], ["N", 0.407, 0.308, 0.9111], ["O", 0.6595, 0.7541, 0.071], ["Y", 0.5811, 0.9691, 0.4431], ["O", 0.0971, 0.3084, 0.4404], ["O", 0.4257, 0.9728, 0.5733], ["O", 0.5084, 0.1527, 0.3899], ["O", 0.2318, 0.8318, 0.2394], ["Ti", 0.358, 0.1017, 0.6902], ["O", 0.7455, 0.2983, 0.0284], ["N", 0.4124, 0.3469, 0.3022], ["Ti", 0.4081, 0.4704, 0.9636], ["N", 0.3002, 0.4369, 0.5221], ["Ti", 0.4942, 0.2114, 0.2381], ["O", 0.7702, 0.9784, 0.7056], ["O", 0.4439, 0.0784, 0.8136], ["O", 0.4203, 0.2658, 0.6676], ["O", 0.9157, 0.6453, 0.9113], ["O", 0.5411, 0.1471, 0.0649], ["Ti", 0.9641, 0.0719, 0.9878], ["Ti", 0.3193, 0.6182, 0.7945], ["Ti", 0.1431, 0.8588, 0.3901], ["Ti", 0.989, 0.3207, 0.1037], ["O", 0.651, 0.2755, 0.2605], ["Ti", 0.6611, 0.2656, 0.435], ["N", 0.4227, 0.6192, 0.2982], ["O", 0.8523, 0.9536, 0.4766], ["O", 0.2549, 0.9576, 0.7219], ["N", 0.6281, 0.6802, 0.8444], ["O", 0.1939, 0.9977, 0.0827], ["Y", 0.7079, 0.9565, 0.0568], ["Ti", 0.0606, 0.7014, 0.6474], ["O", 0.995, 0.8358, 0.7529], ["Ti", 0.891, 0.9995, 0.3303], ["N", 0.0375, 0.0966, 0.6114], ["N", 0.5545, 0.3547, 0.5199]]}, "structure_after_r2scan": {"lattice_angstrom": [[10.995, 0.028, -0.031], [0.028, 11.487, 0.021], [-0.031, 0.021, 11.032]], "sites_fractional": [["N", 0.5407, 0.4281, 0.0619], ["O", 0.4272, 0.9579, 0.3053], ["O", 0.752, 0.6166, 0.45], ["O", 0.1425, 0.6618, 0.7837], ["N", 0.5614, 0.8993, 0.8983], ["O", 0.0022, 0.8742, 0.2924], ["Ti", 0.5609, 0.3808, 0.6942], ["Ti", 0.9698, 0.7981, 0.9134], ["Ti", 0.3935, 0.3036, 0.4758], ["O", 0.7406, 0.9959, 0.2564], ["Ti", 0.7272, 0.4137, 0.1558], ["O", 0.8709, 0.2005, 0.7181], ["N", 0.6491, 0.2928, 0.8117], ["Ti", 0.9335, 0.3328, 0.3782], ["Ti", 0.1204, 0.1468, 0.4693], ["O", 0.6819, 0.5088, 0.6598], ["Ti", 0.5701, 0.2869, 0.9707], ["Y", 0.3346, 0.1299, 0.969], ["N", 0.9437, 0.9183, 0.0533], ["O", 0.0502, 0.0482, 0.8462], ["Ti", 0.8279, 0.513, 0.541], ["Ti", 0.2855, 0.0135, 0.2378], ["Ti", 0.5919, 0.6324, 0.3876], ["O", 0.6955, 0.1261, 0.5213], ["N", 0.4531, 0.502, 0.7549], ["N", 0.2279, 0.1924, 0.7891], ["Ti", 0.0984, 0.8713, 0.1242], ["O", 0.3121, 0.7756, 0.4438], ["O", 0.1356, 0.3249, 0.1904], ["N", 0.8021, 0.3518, 0.482], ["Ti", 0.5728, 0.6319, 0.6858], ["N", 0.9738, 0.2985, 0.9059], ["O", 0.9753, 0.4841, 0.45], ["O", 0.4925, 0.6043, 0.5167], ["Ti", 0.5115, 0.7643, 0.9759], ["N", 0.3863, 0.6526, 0.9319], ["Ti", 0.0505, 0.2258, 0.7597], ["N", 0.1299, 0.8447, 0.567], ["O", 0.6277, 0.5101, 0.272], ["Ti", 0.1265, 0.442, 0.5378], ["N", 0.1052, 0.3709, 0.6918], ["O", 0.1099, 0.7664, 0.0091], ["O", 0.7967, 0.8323, 0.905], ["Ti", 0.749, 0.666, 0.968], ["Ti", 0.8295, 0.0747, 0.6089], ["Ti", 0.1732, 0.4758, 0.1795], ["Ti", 0.4133, 0.7888, 0.2722], ["N", 0.8854, 0.3723, 0.219], ["O", 0.1949, 0.5511, 0.3243], ["O", 0.2785, 0.177, 0.5208], ["Ti", 0.0905, 0.9632, 0.6966], ["N", 0.1782, 0.019, 0.3713], ["Ti", 0.293, 0.3414, 0.7602], ["Ti", 0.6708, 0.8504, 0.7837], ["O", 0.1649, 0.6113, 0.5492], ["O", 0.3348, 0.1513, 0.1789], ["O", 0.8041, 0.0919, 0.9454], ["O", 0.2424, 0.4742, 0.8606], ["O", 0.9376, 0.5902, 0.6569], ["O", 0.9961, 0.1597, 0.1158], ["O", 0.9465, 0.1507, 0.3742], ["O", 0.7668, 0.5328, 0.0571], ["Ti", 0.3159, 0.5911, 0.4433], ["Ti", 0.8039, 0.2417, 0.8725], ["O", 0.3844, 0.7348, 0.6868], ["O", 0.6241, 0.7792, 0.6375], ["O", 0.5729, 0.7898, 0.3548], ["O", 0.3189, 0.494, 0.1053], ["O", 0.4352, 0.8201, 0.1165], ["Y", 0.0399, 0.4988, 0.8586], ["O", 0.0558, 0.485, 0.0594], ["Ti", 0.4643, 0.4792, 0.215], ["Ti", 0.3242, 0.8538, 0.5984], ["N", 0.4003, 0.3127, 0.9106], ["O", 0.6603, 0.7546, 0.0768], ["Y", 0.5884, 0.9732, 0.4333], ["O", 0.099, 0.3063, 0.4387], ["O", 0.434, 0.9726, 0.574], ["O", 0.5042, 0.1563, 0.3879], ["O", 0.231, 0.8344, 0.2433], ["Ti", 0.3618, 0.1027, 0.6873], ["O", 0.7439, 0.3016, 0.027], ["N", 0.4091, 0.3503, 0.2989], ["Ti", 0.4073, 0.4732, 0.9579], ["N", 0.3007, 0.4369, 0.5213], ["Ti", 0.4898, 0.2171, 0.2369], ["O", 0.7601, 0.9788, 0.7085], ["O", 0.4463, 0.0835, 0.8156], ["O", 0.4204, 0.2669, 0.6676], ["O", 0.917, 0.6486, 0.9144], ["O", 0.5343, 0.1569, 0.0647], ["Ti", 0.967, 0.067, 0.9896], ["Ti", 0.3172, 0.6196, 0.7916], ["Ti", 0.1434, 0.8629, 0.3935], ["Ti", 0.9938, 0.3216, 0.0968], ["O", 0.6503, 0.2794, 0.2599], ["Ti", 0.6629, 0.267, 0.4344], ["N", 0.423, 0.622, 0.2972], ["O", 0.8457, 0.9565, 0.4786], ["O", 0.2566, 0.9631, 0.7178], ["N", 0.6276, 0.6757, 0.85], ["O", 0.1972, 0.9947, 0.0802], ["Y", 0.7098, 0.9499, 0.0551], ["Ti", 0.0611, 0.7002, 0.6482], ["O", 0.9917, 0.8346, 0.7511], ["Ti", 0.8877, 0.0013, 0.3321], ["N", 0.036, 0.0923, 0.6078], ["N", 0.5544, 0.3545, 0.5179]]}, "run_times": ["r²SCAN and HSE06 on the channel's crystal in our DFT code (8 atoms): 227 s on 16 vCPUs (AMD EPYC).", "melt and quench of the insulator on the channel with PET-MAD, 10 runs (234 atoms): 623 to 1,504 s each on 16 vCPUs (AMD EPYC, Intel Xeon).", "r²SCAN relaxation of the stack in our DFT code, 10 runs (234 atoms): 295 to 646 s each on 16 vCPUs (Intel Xeon).", "melt, quench and vibrations of the glass with PET-MAD, on its energy's gradient, 6 runs (108 atoms): 2,384 to 2,624 s each on 4 vCPUs (Intel Xeon).", "r²SCAN relaxation of the glass in our DFT code, 6 runs (108 atoms): 149 to 499 s each on 16 vCPUs (AMD EPYC).", "levels of the glass in our DFT code, once with HSE06 and twice with dielectric-dependent PBE0, 6 runs (108 atoms): 331 to 683 s each on 16 vCPUs (AMD EPYC, Intel Xeon)."]}